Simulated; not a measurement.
{"formula": "W2Fe3Co", "space_group": "P6_3/mmc", "property": "magnetic ground state among collinear orders", "method": {"name": "r²SCAN", "program": "dft", "known_error": "On metals of V to Ni other than oxides and halides in our tests, it told rightly whether a magnet has a net moment or is an antiferromagnet in 82 of 96, made strong magnets' net moments 14% too large on average, and gave moments to 13 of 22 that have no magnetic order. Its competing phases and elements may have used any of our builds. Put on one zero, their energies agreed within 0.13 meV per atom in nine of ten, but about one magnetic run in fifty ended in another state."}, "notes": ["The moments are spins alone, and a site's is that within a sphere whose radius is about 0.4 of its atom's shortest bond.", "The values with spin–orbit coupling rest on a further run, with no atom moved and the spins started along c. All the others leave it out.", "Moments that are too large can reverse the polarisation's sign, as they do in iron.", "r²SCAN puts the magnetic metals Cr, Fe and Co too low in energy beside many of their compounds, so one that has been made can seem unstable, most of all where that element is among its competing phases.", "In our tests r²SCAN made most magnetic metals' net moments too large, a few by over half. A weak moment can be several times too large, and even a large one may not be real."], "caution": "Some of these results are doubtful; see the notes after them.", "values": {"magnetic_order": "ferromagnetic", "kind_of_order_is_decided_in_this_method": true, "net_moment_μB_per_formula_unit": 9.38, "magnetisation_T": 1.44, "site_moments_μB": {"W": 0.08, "Fe": 2.59, "Co": 1.81}, "spin_polarisation_at_fermi_level_percent": -28, "with_spin_orbit": {"sizes_of_spin_moments_μB": {"Fe": 2.59, "Co": 1.81}, "net_spin_moment_μB_per_formula_unit": 9.37}, "without_it_on_the_same_k_points": {"sizes_of_spin_moments_μB": {"Fe": 2.6, "Co": 1.81}, "net_spin_moment_μB_per_formula_unit": 9.43}, "list_of_orders": [{"order": "parallel spins", "energy_meV_per_magnetic_atom": 0}, {"order": "spins opposed in 2/3 of the Fe–Fe pairs at 2.34 Å, none of the Co–Fe pairs at 2.39 Å and 2/3 at 4.11 Å", "energy_meV_per_magnetic_atom": 62}, {"order": "spins opposed in none of the Fe–Fe pairs at 2.34 Å, 1/3 of the Co–Fe pairs at 2.39 Å and 1/3 at 4.11 Å", "energy_meV_per_magnetic_atom": 79}]}, "structure": {"cell": {"a": 4.768, "c": 7.741}, "sites": [["W", "4f", "1/3", "2/3", 0.0585], ["Fe", "6h", 0.8305, 0.661, 0.25], ["Co", "2a", 0, 0, 0]], "relaxed_in": "r²SCAN", "starting_structure": "a calculated one from the Alexandria database"}, "ground_state": {"method": "r²SCAN", "program": "dft", "energy_above_hull_meV_per_atom": 197}, "notes_on_the_results": {"notes": ["By their coarse meshes of k-points, the list's energies can be several meV off.", "The polarisation is averaged over about 0.1 eV, and is negative since it favours the minority spin.", "This is the lowest state found from 11 collinear starts. The list's distances and energies, per Fe or Co atom, are from rougher runs with fewer k-points, on the structure relaxed from parallel spins. With the two compared states relaxed and with the full k-points, the best other state lies 51 meV per Fe or Co atom higher. The list leaves out further states, from +89 up."]}}